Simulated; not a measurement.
{"material": "amorphous Si₀.₈Pr₀.₂O₁.₉ on GaN", "family": "amorphous insulators on GaN and silicon carbide", "design": {"channel": "GaN", "host": "Si", "guest": "Pr", "share": 0.2, "nitrogen": 0}, "what": "one periodic stack of amorphous Si₀.₈Pr₀.₂O₁.₉ and GaN(0001), with two interfaces", "formula": "Ga120Pr8H18N120O85Si32", "method": "Quenched from the melt with the learned potential PET-MAD, and partly relaxed in r²SCAN (our DFT code) with the channel's inner planes held. The barriers use this stack's line-up, HSE06 edges for the channel, and dielectric-dependent PBE0 edges for the vibrating glass. The channel is two mirrored halves, whose backs are capped with hydrogen and face each other across a gap.", "check_against_measurements": {"summary": "Barriers for holes were compared with 18 photoemission values from three groups, mostly of simple oxides on GaN. A change of insulator within one group's values was 0.63 eV off, against 1.03 eV for predicting no change, but among the metal oxides alone it was hardly better than predicting no change. Barriers for electrons failed the same check (1.6 eV off, no better than no change), and oxynitrides, the interface's own dipole and the other properties are unchecked.", "properties": {"barrier for holes": {"bar": "missed, with an error in a change of 0.63 eV, where 0.5 was allowed and predicting no change gives 1.03", "least_change_taken_as_resolved": "0.65 eV"}}, "failed": {"barrier for electrons": "an error in a change of 1.63 eV, against a bar of 0.50 and 1.60 for predicting no change"}}, "known_limit": "Against 12 measured cases on GaN and SiC, ten of this method's conduction edges were within about 0.8 eV, as often high as low. MgO's was about 3 eV too low, and that of an oxide of Al and Ti 1.5 eV too high. So a change in the barrier for electrons between insulators was no better than predicting none. Where our DFT code holds a lanthanide's 4f shell in the core, it uses pslibrary's PAW files with an added f projector. That projector was set by agreement with VASP, so a repeat in VASP isn't wholly independent.", "caveats": ["The learned potential treated Pr as La. DFT has Pr with its 4f shell in the core, so the edges leave out any 4f levels.", "By our own rule, a cell is partly crystallised if its cations' strongest Bragg peak is over half a perfect crystal's. Glassy ones have 0.15 to 0.4 of it, and some lie between.", "The hybrid's gaps of these glasses can miss those of real films by about 2 eV either way. Silica's is 9.9 eV against a measured 8.9 (Afanas'ev and Stesmans, 2000), and MgO's barriers on GaN are 2.3 eV for holes and 0.1 for electrons, against a measured 1.2 and 2.8 (Supardan and colleagues, 2019)."], "against_photoemission": "This very pair wasn't compared. In the check's SiO₂ on GaN, the barrier for holes is within 0.1 eV of the median of 2 series of measurements (whose values span 1.2 eV). This design may miss by another amount.", "quench_ps": 13.8, "partly_crystallised": false, "strongest_bragg_peak_of_the_cations": 0.19, "barriers_ev": {"electrons": 2.928, "holes": 1.988}, "r2scan_gap_at_one_k_point_ev": 2.143, "largest_force_left_ev_angstrom": 0.136, "structure_from_learned_potential": {"lattice_angstrom": [[9.567, 5.524, 0.0], [-9.567, 5.524, 0.0], [0.0, 0.0, 46.793]], "sites_fractional": [["Ga", 0.0001, 0.5041, 0.5969], ["Ga", 0.1717, 0.8377, 0.5957], ["Ga", 0.9998, 0.0013, 0.5977], ["Ga", 0.1636, 0.332, 0.5997], ["Ga", 0.3324, 0.6665, 0.5985], ["Ga", 0.3316, 0.1683, 0.5995], ["Ga", 0.4997, 0.4958, 0.6005], ["Ga", 0.669, 0.834, 0.6008], ["Ga", 0.506, 0.0133, 0.6016], ["Ga", 0.6732, 0.3398, 0.5971], ["Ga", 0.8363, 0.6713, 0.5996], ["Ga", 0.8355, 0.1681, 0.5986], ["N", 0.1695, 0.6689, 0.5837], ["N", 0.3389, 0.0067, 0.5856], ["N", 0.1656, 0.1671, 0.5852], ["N", 0.3332, 0.4988, 0.5867], ["N", 0.5018, 0.8393, 0.5888], ["N", 0.5007, 0.332, 0.5856], ["N", 0.664, 0.6643, 0.5865], ["N", 0.8323, 0.9989, 0.5849], ["N", 0.6715, 0.1702, 0.5852], ["N", 0.8365, 0.5083, 0.5844], ["N", 0.0036, 0.8376, 0.5851], ["N", 0.0008, 0.3372, 0.5853], ["Ga", 0.1671, 0.6666, 0.5429], ["Ga", 0.3353, 0.0019, 0.544], ["Ga", 0.1666, 0.1667, 0.5438], ["Ga", 0.3334, 0.4994, 0.5445], ["Ga", 0.5009, 0.835, 0.5452], ["Ga", 0.4998, 0.3333, 0.5441], ["Ga", 0.666, 0.666, 0.5446], ["Ga", 0.8328, 0.9995, 0.5438], ["Ga", 0.6672, 0.1666, 0.5439], ["Ga", 0.8338, 0.5015, 0.5433], ["Ga", 0.9999, 0.8337, 0.5435], ["Ga", 0.0002, 0.3335, 0.5438], ["N", 0.0, 0.5, 0.5304], ["N", 0.1667, 0.8333, 0.5304], ["N", 0.0, 0.0, 0.5304], ["N", 0.1667, 0.3333, 0.5304], ["N", 0.3333, 0.6667, 0.5304], ["N", 0.3333, 0.1667, 0.5304], ["N", 0.5, 0.5, 0.5304], ["N", 0.6667, 0.8333, 0.5304], ["N", 0.5, 0.0, 0.5304], ["N", 0.6667, 0.3333, 0.5304], ["N", 0.8333, 0.6667, 0.5304], ["N", 0.8333, 0.1667, 0.5304], ["Ga", 0.0, 0.5, 0.4886], ["Ga", 0.1667, 0.8333, 0.4886], ["Ga", 0.0, 0.0, 0.4886], ["Ga", 0.1667, 0.3333, 0.4886], ["Ga", 0.3333, 0.6667, 0.4886], ["Ga", 0.3333, 0.1667, 0.4886], ["Ga", 0.5, 0.5, 0.4886], ["Ga", 0.6667, 0.8333, 0.4886], ["Ga", 0.5, 0.0, 0.4886], ["Ga", 0.6667, 0.3333, 0.4886], ["Ga", 0.8333, 0.6667, 0.4886], ["Ga", 0.8333, 0.1667, 0.4886], ["N", 0.1667, 0.6667, 0.4749], ["N", 0.3333, 1.0, 0.4749], ["N", 0.1667, 0.1667, 0.4749], ["N", 0.3333, 0.5, 0.4749], ["N", 0.5, 0.8333, 0.4749], ["N", 0.5, 0.3333, 0.4749], ["N", 0.6667, 0.6667, 0.4749], ["N", 0.8333, 1.0, 0.4749], ["N", 0.6667, 0.1667, 0.4749], ["N", 0.8333, 0.5, 0.4749], ["N", 0.0, 0.8333, 0.4749], ["N", 1.0, 0.3333, 0.4749], ["Ga", 0.1667, 0.6667, 0.4331], ["Ga", 0.3333, 1.0, 0.4331], ["Ga", 0.1667, 0.1667, 0.4331], ["Ga", 0.3333, 0.5, 0.4331], ["Ga", 0.5, 0.8333, 0.4331], ["Ga", 0.5, 0.3333, 0.4331], ["Ga", 0.6667, 0.6667, 0.4331], ["Ga", 0.8333, 1.0, 0.4331], ["Ga", 0.6667, 0.1667, 0.4331], ["Ga", 0.8333, 0.5, 0.4331], ["Ga", 0.0, 0.8333, 0.4331], ["Ga", 1.0, 0.3333, 0.4331], ["N", 0.0, 0.5, 0.4194], ["N", 0.1667, 0.8333, 0.4194], ["N", 0.0, 0.0, 0.4194], ["N", 0.1667, 0.3333, 0.4194], ["N", 0.3333, 0.6667, 0.4194], ["N", 0.3333, 0.1667, 0.4194], ["N", 0.5, 0.5, 0.4194], ["N", 0.6667, 0.8333, 0.4194], ["N", 0.5, 0.0, 0.4194], ["N", 0.6667, 0.3333, 0.4194], ["N", 0.8333, 0.6667, 0.4194], ["N", 0.8333, 0.1667, 0.4194], ["Ga", 0.0, 0.5, 0.3776], ["Ga", 0.1667, 0.8333, 0.3776], ["Ga", 0.0, 0.0, 0.3776], ["Ga", 0.1667, 0.3333, 0.3776], ["Ga", 0.3333, 0.6667, 0.3776], ["Ga", 0.3333, 0.1667, 0.3776], ["Ga", 0.5, 0.5, 0.3776], ["Ga", 0.6667, 0.8333, 0.3776], ["Ga", 0.5, 0.0, 0.3776], ["Ga", 0.6667, 0.3333, 0.3776], ["Ga", 0.8333, 0.6667, 0.3776], ["Ga", 0.8333, 0.1667, 0.3776], ["N", 0.1667, 0.6667, 0.3639], ["N", 0.3333, 1.0, 0.3639], ["N", 0.1667, 0.1667, 0.3639], ["N", 0.3333, 0.5, 0.3639], ["N", 0.5, 0.8333, 0.3639], ["N", 0.5, 0.3333, 0.3639], ["N", 0.6667, 0.6667, 0.3639], ["N", 0.8333, 1.0, 0.3639], ["N", 0.6667, 0.1667, 0.3639], ["N", 0.8333, 0.5, 0.3639], ["N", 0.0, 0.8333, 0.3639], ["N", 1.0, 0.3333, 0.3639], ["H", 0.3333, 1.0, 0.3421], ["H", 0.1667, 0.1667, 0.3421], ["H", 0.3333, 0.5, 0.3421], ["H", 0.5, 0.8333, 0.3421], ["H", 0.6667, 0.6667, 0.3421], ["H", 0.6667, 0.1667, 0.3421], ["H", 0.8333, 0.5, 0.3421], ["H", 0.0, 0.8333, 0.3421], ["H", 1.0, 0.3333, 0.3421], ["Ga", 0.998, 0.5057, 0.0022], ["Ga", 0.1685, 0.8397, 0.0015], ["Ga", 0.9924, 0.9942, 0.9979], ["Ga", 0.1655, 0.3316, 0.9983], ["Ga", 0.3272, 0.6627, 0.9992], ["Ga", 0.3321, 0.1674, 0.0037], ["Ga", 0.4978, 0.5004, 0.9998], ["Ga", 0.6557, 0.8281, 0.9992], ["Ga", 0.5035, 0.0023, 0.001], ["Ga", 0.6611, 0.3312, 0.9999], ["Ga", 0.8262, 0.664, 0.0009], ["Ga", 0.8333, 0.1748, 0.9981], ["N", 0.1645, 0.6708, 0.014], ["N", 0.3374, 0.0032, 0.015], ["N", 0.1597, 0.1613, 0.0129], ["N", 0.3295, 0.4978, 0.0131], ["N", 0.4914, 0.8299, 0.014], ["N", 0.498, 0.3342, 0.0153], ["N", 0.6625, 0.6665, 0.0142], ["N", 0.8271, 0.0008, 0.011], ["N", 0.6689, 0.1703, 0.0141], ["N", 0.829, 0.497, 0.0139], ["N", 0.996, 0.8313, 0.0135], ["N", 0.0028, 0.3397, 0.0134], ["Ga", 0.1672, 0.6674, 0.0557], ["Ga", 0.3347, 0.0003, 0.0563], ["Ga", 0.1649, 0.1659, 0.0552], ["Ga", 0.3329, 0.4995, 0.0549], ["Ga", 0.4987, 0.8325, 0.0554], ["Ga", 0.5006, 0.3341, 0.0561], ["Ga", 0.6657, 0.6665, 0.0555], ["Ga", 0.8322, 0.0002, 0.0541], ["Ga", 0.6676, 0.1677, 0.0554], ["Ga", 0.8325, 0.4992, 0.0557], ["Ga", 0.9994, 0.8333, 0.0553], ["Ga", 0.0007, 0.3339, 0.0552], ["N", 0.0, 0.5, 0.0692], ["N", 0.1667, 0.8333, 0.0692], ["N", 0.0, 0.0, 0.0692], ["N", 0.1667, 0.3333, 0.0692], ["N", 0.3333, 0.6667, 0.0692], ["N", 0.3333, 0.1667, 0.0692], ["N", 0.5, 0.5, 0.0692], ["N", 0.6667, 0.8333, 0.0692], ["N", 0.5, 0.0, 0.0692], ["N", 0.6667, 0.3333, 0.0692], ["N", 0.8333, 0.6667, 0.0692], ["N", 0.8333, 0.1667, 0.0692], ["Ga", 0.0, 0.5, 0.111], ["Ga", 0.1667, 0.8333, 0.111], ["Ga", 0.0, 0.0, 0.111], ["Ga", 0.1667, 0.3333, 0.111], ["Ga", 0.3333, 0.6667, 0.111], ["Ga", 0.3333, 0.1667, 0.111], ["Ga", 0.5, 0.5, 0.111], ["Ga", 0.6667, 0.8333, 0.111], ["Ga", 0.5, 0.0, 0.111], ["Ga", 0.6667, 0.3333, 0.111], ["Ga", 0.8333, 0.6667, 0.111], ["Ga", 0.8333, 0.1667, 0.111], ["N", 0.1667, 0.6667, 0.1247], ["N", 0.3333, 1.0, 0.1247], ["N", 0.1667, 0.1667, 0.1247], ["N", 0.3333, 0.5, 0.1247], ["N", 0.5, 0.8333, 0.1247], ["N", 0.5, 0.3333, 0.1247], ["N", 0.6667, 0.6667, 0.1247], ["N", 0.8333, 1.0, 0.1247], ["N", 0.6667, 0.1667, 0.1247], ["N", 0.8333, 0.5, 0.1247], ["N", 0.0, 0.8333, 0.1247], ["N", 1.0, 0.3333, 0.1247], ["Ga", 0.1667, 0.6667, 0.1665], ["Ga", 0.3333, 1.0, 0.1665], ["Ga", 0.1667, 0.1667, 0.1665], ["Ga", 0.3333, 0.5, 0.1665], ["Ga", 0.5, 0.8333, 0.1665], ["Ga", 0.5, 0.3333, 0.1665], ["Ga", 0.6667, 0.6667, 0.1665], ["Ga", 0.8333, 1.0, 0.1665], ["Ga", 0.6667, 0.1667, 0.1665], ["Ga", 0.8333, 0.5, 0.1665], ["Ga", 0.0, 0.8333, 0.1665], ["Ga", 1.0, 0.3333, 0.1665], ["N", 0.0, 0.5, 0.1802], ["N", 0.1667, 0.8333, 0.1802], ["N", 0.0, 0.0, 0.1802], ["N", 0.1667, 0.3333, 0.1802], ["N", 0.3333, 0.6667, 0.1802], ["N", 0.3333, 0.1667, 0.1802], ["N", 0.5, 0.5, 0.1802], ["N", 0.6667, 0.8333, 0.1802], ["N", 0.5, 0.0, 0.1802], ["N", 0.6667, 0.3333, 0.1802], ["N", 0.8333, 0.6667, 0.1802], ["N", 0.8333, 0.1667, 0.1802], ["Ga", 0.0, 0.5, 0.222], ["Ga", 0.1667, 0.8333, 0.222], ["Ga", 0.0, 0.0, 0.222], ["Ga", 0.1667, 0.3333, 0.222], ["Ga", 0.3333, 0.6667, 0.222], ["Ga", 0.3333, 0.1667, 0.222], ["Ga", 0.5, 0.5, 0.222], ["Ga", 0.6667, 0.8333, 0.222], ["Ga", 0.5, 0.0, 0.222], ["Ga", 0.6667, 0.3333, 0.222], ["Ga", 0.8333, 0.6667, 0.222], ["Ga", 0.8333, 0.1667, 0.222], ["N", 0.1667, 0.6667, 0.2357], ["N", 0.3333, 1.0, 0.2357], ["N", 0.1667, 0.1667, 0.2357], ["N", 0.3333, 0.5, 0.2357], ["N", 0.5, 0.8333, 0.2357], ["N", 0.5, 0.3333, 0.2357], ["N", 0.6667, 0.6667, 0.2357], ["N", 0.8333, 1.0, 0.2357], ["N", 0.6667, 0.1667, 0.2357], ["N", 0.8333, 0.5, 0.2357], ["N", 0.0, 0.8333, 0.2357], ["N", 1.0, 0.3333, 0.2357], ["H", 0.3333, 1.0, 0.2575], ["H", 0.1667, 0.1667, 0.2575], ["H", 0.3333, 0.5, 0.2575], ["H", 0.5, 0.8333, 0.2575], ["H", 0.6667, 0.6667, 0.2575], ["H", 0.6667, 0.1667, 0.2575], ["H", 0.8333, 0.5, 0.2575], ["H", 0.0, 0.8333, 0.2575], ["H", 1.0, 0.3333, 0.2575], ["O", 0.5865, 0.1744, 0.8232], ["O", 0.9572, 0.9472, 0.9598], ["O", 0.5369, 0.7234, 0.7101], ["O", 0.1476, 0.6869, 0.6809], ["Si", 0.5899, 0.3075, 0.837], ["O", 0.2562, 0.2439, 0.8795], ["Si", 0.0296, 0.2687, 0.7102], ["Si", 0.9043, 0.6486, 0.7805], ["O", 0.2229, 0.0846, 0.8327], ["O", 0.4628, 0.4449, 0.9625], ["O", 0.621, 0.7044, 0.9091], ["O", 0.7108, 0.3607, 0.6354], ["O", 0.8129, 0.5022, 0.9129], ["O", 0.153, 0.0748, 0.7619], ["Si", 0.8454, 0.0376, 0.8421], ["O", 0.0584, 0.4328, 0.9252], ["Si", 0.9876, 0.157, 0.6508], ["Si", 0.1469, 0.6203, 0.8042], ["O", 0.5248, 0.0819, 0.6393], ["O", 0.8465, 0.8263, 0.6861], ["O", 0.2028, 0.8847, 0.9636], ["O", 0.3036, 0.037, 0.7226], ["O", 0.6167, 0.6844, 0.834], ["Si", 0.1665, 0.1683, 0.8507], ["Si", 0.2756, 0.0179, 0.9433], ["O", 0.5219, 0.3714, 0.8131], ["O", 0.6869, 0.9802, 0.8239], ["Si", 0.4883, 0.3254, 0.9503], ["Pr", 0.7288, 0.6381, 0.8789], ["Si", 0.1669, 0.2277, 0.7637], ["O", 0.7571, 0.5096, 0.7166], ["O", 0.7927, 0.6682, 0.8001], ["O", 0.1287, 0.288, 0.638], ["Si", 0.6237, 0.2289, 0.6568], ["O", 0.9897, 0.1511, 0.6853], ["O", 0.8674, 0.2419, 0.9609], ["Si", 0.4026, 0.3115, 0.6584], ["O", 0.4728, 0.3146, 0.9161], ["O", 0.0301, 0.667, 0.8012], ["Pr", 0.3308, 0.5483, 0.6816], ["Si", 0.4226, 0.3152, 0.8841], ["O", 0.7311, 0.9614, 0.93], ["O", 0.1985, 0.7032, 0.9152], ["O", 0.2872, 0.6413, 0.6377], ["O", 0.2586, 0.6079, 0.9625], ["O", 0.2631, 0.7058, 0.8275], ["O", 0.5549, 0.0163, 0.9636], ["O", 0.0871, 0.4192, 0.6951], ["Pr", 0.3651, 0.9842, 0.8329], ["O", 0.4128, 0.1647, 0.774], ["O", 0.6235, 0.3206, 0.9612], ["O", 0.3308, 0.3481, 0.6841], ["O", 0.9723, 0.9991, 0.6399], ["Si", 0.0492, 0.2978, 0.8142], ["O", 0.6534, 0.1412, 0.9101], ["Pr", 0.8125, 0.3205, 0.8884], ["O", 0.4773, 0.8826, 0.7878], ["Si", 0.3419, 0.8138, 0.7663], ["Si", 0.3409, 0.767, 0.8958], ["O", 0.4822, 0.8487, 0.9194], ["O", 0.8644, 0.7163, 0.6377], ["O", 0.0062, 0.5835, 0.9577], ["Si", 0.5123, 0.857, 0.7101], ["O", 0.0048, 0.0907, 0.858], ["O", 0.6492, 0.0054, 0.7186], ["O", 0.391, 0.8243, 0.7341], ["Si", 0.7315, 0.1438, 0.7385], ["O", 0.322, 0.3425, 0.7759], ["O", 0.7882, 0.6196, 0.9632], ["O", 0.8915, 0.2348, 0.7282], ["O", 0.231, 0.6522, 0.7734], ["O", 0.9521, 0.1871, 0.9124], ["O", 0.6724, 0.2522, 0.7398], ["O", 0.4759, 0.2308, 0.8637], ["O", 0.9665, 0.7549, 0.9229], ["O", 0.0761, 0.4536, 0.8099], ["O", 0.4722, 0.4563, 0.6392], ["O", 0.5734, 0.4214, 0.757], ["O", 0.0481, 0.2252, 0.7841], ["Si", 0.6466, 0.9494, 0.7911], ["O", 0.36, 0.8849, 0.8742], ["Si", 0.7372, 0.7709, 0.8109], ["O", 0.4966, 0.4725, 0.8718], ["O", 0.3955, 0.0259, 0.9232], ["Si", 0.4588, 0.3251, 0.7813], ["Pr", 0.756, 0.7318, 0.7276], ["O", 0.5069, 0.2594, 0.6728], ["Si", 0.8425, 0.0257, 0.9041], ["O", 0.1845, 0.3128, 0.8324], ["Pr", 0.9, 0.4738, 0.6825], ["Si", 0.885, 0.6064, 0.94], ["Si", 0.1647, 0.6779, 0.6473], ["Si", 0.9995, 0.9129, 0.9295], ["O", 0.3494, 0.1679, 0.9621], ["O", 0.2637, 0.9038, 0.7723], ["O", 0.3506, 0.6382, 0.8833], ["O", 0.145, 0.2737, 0.7322], ["Si", 0.1426, 0.5883, 0.9403], ["O", 0.8546, 0.1577, 0.6371], ["O", 0.9107, 0.9258, 0.9029], ["O", 0.2021, 0.8301, 0.6344], ["O", 0.4444, 0.866, 0.6807], ["O", 0.1275, 0.2828, 0.9601], ["O", 0.5767, 0.7527, 0.9642], ["Si", 0.2803, 0.0432, 0.7558], ["Pr", 0.3176, 0.9755, 0.6778], ["Si", 0.6025, 0.8, 0.9318], ["O", 0.1618, 0.021, 0.9223], ["O", 0.6967, 0.8254, 0.6392], ["Si", 0.0043, 0.2811, 0.9421], ["O", 0.3081, 0.1707, 0.6387], ["O", 0.769, 0.0197, 0.8738], ["Si", 0.5376, 0.0232, 0.9301], ["O", 0.8607, 0.9061, 0.8269], ["O", 0.9359, 0.7491, 0.7535], ["O", 0.9033, 0.2042, 0.8303], ["O", 0.8295, 0.4852, 0.7694], ["O", 0.7304, 0.4259, 0.8529], ["Pr", 0.379, 0.5659, 0.8428], ["O", 0.6851, 0.8246, 0.7821], ["Si", 0.7086, 0.4122, 0.745], ["O", 0.0175, 0.5469, 0.6356], ["O", 0.7342, 0.2457, 0.6804], ["O", 0.7262, 0.0811, 0.77], ["Si", 0.8362, 0.8333, 0.6523]]}, "structure_after_r2scan": {"lattice_angstrom": [[9.567, 5.524, 0.0], [-9.567, 5.524, 0.0], [0.0, 0.0, 46.793]], "sites_fractional": [["Ga", 0.0001, 0.5025, 0.5976], ["Ga", 0.1717, 0.8367, 0.5967], ["Ga", 0.0005, 0.9998, 0.5976], ["Ga", 0.1649, 0.3311, 0.5995], ["Ga", 0.333, 0.6655, 0.5984], ["Ga", 0.3318, 0.1672, 0.6001], ["Ga", 0.5004, 0.4947, 0.601], ["Ga", 0.6698, 0.833, 0.6013], ["Ga", 0.506, 0.0114, 0.6018], ["Ga", 0.6743, 0.3383, 0.598], ["Ga", 0.8363, 0.6703, 0.5996], ["Ga", 0.8369, 0.1673, 0.5995], ["N", 0.1689, 0.6678, 0.5841], ["N", 0.3388, 0.0051, 0.586], ["N", 0.1664, 0.1659, 0.5851], ["N", 0.3345, 0.4981, 0.5867], ["N", 0.5027, 0.8383, 0.5888], ["N", 0.502, 0.3311, 0.5861], ["N", 0.6642, 0.6635, 0.5866], ["N", 0.833, 0.9984, 0.5853], ["N", 0.6724, 0.1689, 0.5857], ["N", 0.8369, 0.5068, 0.585], ["N", 0.0043, 0.8365, 0.5851], ["N", 0.0013, 0.3364, 0.5855], ["Ga", 0.1668, 0.6665, 0.5432], ["Ga", 0.3351, 0.0017, 0.5443], ["Ga", 0.1668, 0.1665, 0.5438], ["Ga", 0.3336, 0.4993, 0.5445], ["Ga", 0.5012, 0.835, 0.5453], ["Ga", 0.5, 0.3332, 0.5444], ["Ga", 0.6659, 0.6659, 0.5448], ["Ga", 0.8328, 0.9996, 0.544], ["Ga", 0.6674, 0.1665, 0.5442], ["Ga", 0.8338, 0.5013, 0.5436], ["Ga", 0.0002, 0.8336, 0.5436], ["Ga", 0.0001, 0.3335, 0.544], ["N", 0.0, 0.5, 0.5304], ["N", 0.1667, 0.8333, 0.5304], ["N", 0.0, 0.0, 0.5304], ["N", 0.1667, 0.3333, 0.5304], ["N", 0.3333, 0.6667, 0.5304], ["N", 0.3333, 0.1667, 0.5304], ["N", 0.5, 0.5, 0.5304], ["N", 0.6667, 0.8333, 0.5304], ["N", 0.5, 0.0, 0.5304], ["N", 0.6667, 0.3333, 0.5304], ["N", 0.8333, 0.6667, 0.5304], ["N", 0.8333, 0.1667, 0.5304], ["Ga", 0.0, 0.5, 0.4886], ["Ga", 0.1667, 0.8333, 0.4886], ["Ga", 0.0, 0.0, 0.4886], ["Ga", 0.1667, 0.3333, 0.4886], ["Ga", 0.3333, 0.6667, 0.4886], ["Ga", 0.3333, 0.1667, 0.4886], ["Ga", 0.5, 0.5, 0.4886], ["Ga", 0.6667, 0.8333, 0.4886], ["Ga", 0.5, 0.0, 0.4886], ["Ga", 0.6667, 0.3333, 0.4886], ["Ga", 0.8333, 0.6667, 0.4886], ["Ga", 0.8333, 0.1667, 0.4886], ["N", 0.1667, 0.6667, 0.4749], ["N", 0.3333, 1.0, 0.4749], ["N", 0.1667, 0.1667, 0.4749], ["N", 0.3333, 0.5, 0.4749], ["N", 0.5, 0.8333, 0.4749], ["N", 0.5, 0.3333, 0.4749], ["N", 0.6667, 0.6667, 0.4749], ["N", 0.8333, 1.0, 0.4749], ["N", 0.6667, 0.1667, 0.4749], ["N", 0.8333, 0.5, 0.4749], ["N", 0.0, 0.8333, 0.4749], ["N", 1.0, 0.3333, 0.4749], ["Ga", 0.1667, 0.6667, 0.4331], ["Ga", 0.3333, 1.0, 0.4331], ["Ga", 0.1667, 0.1667, 0.4331], ["Ga", 0.3333, 0.5, 0.4331], ["Ga", 0.5, 0.8333, 0.4331], ["Ga", 0.5, 0.3333, 0.4331], ["Ga", 0.6667, 0.6667, 0.4331], ["Ga", 0.8333, 1.0, 0.4331], ["Ga", 0.6667, 0.1667, 0.4331], ["Ga", 0.8333, 0.5, 0.4331], ["Ga", 0.0, 0.8333, 0.4331], ["Ga", 1.0, 0.3333, 0.4331], ["N", 0.0, 0.5, 0.4194], ["N", 0.1667, 0.8333, 0.4194], ["N", 0.0, 0.0, 0.4194], ["N", 0.1667, 0.3333, 0.4194], ["N", 0.3333, 0.6667, 0.4194], ["N", 0.3333, 0.1667, 0.4194], ["N", 0.5, 0.5, 0.4194], ["N", 0.6667, 0.8333, 0.4194], ["N", 0.5, 0.0, 0.4194], ["N", 0.6667, 0.3333, 0.4194], ["N", 0.8333, 0.6667, 0.4194], ["N", 0.8333, 0.1667, 0.4194], ["Ga", 0.0, 0.5, 0.3776], ["Ga", 0.1667, 0.8333, 0.3776], ["Ga", 0.0, 0.0, 0.3776], ["Ga", 0.1667, 0.3333, 0.3776], ["Ga", 0.3333, 0.6667, 0.3776], ["Ga", 0.3333, 0.1667, 0.3776], ["Ga", 0.5, 0.5, 0.3776], ["Ga", 0.6667, 0.8333, 0.3776], ["Ga", 0.5, 0.0, 0.3776], ["Ga", 0.6667, 0.3333, 0.3776], ["Ga", 0.8333, 0.6667, 0.3776], ["Ga", 0.8333, 0.1667, 0.3776], ["N", 0.1667, 0.6667, 0.3639], ["N", 0.3333, 1.0, 0.3639], ["N", 0.1667, 0.1667, 0.3639], ["N", 0.3333, 0.5, 0.3639], ["N", 0.5, 0.8333, 0.3639], ["N", 0.5, 0.3333, 0.3639], ["N", 0.6667, 0.6667, 0.3639], ["N", 0.8333, 1.0, 0.3639], ["N", 0.6667, 0.1667, 0.3639], ["N", 0.8333, 0.5, 0.3639], ["N", 0.0, 0.8333, 0.3639], ["N", 1.0, 0.3333, 0.3639], ["H", 0.3333, 1.0, 0.3421], ["H", 0.1667, 0.1667, 0.3421], ["H", 0.3333, 0.5, 0.3421], ["H", 0.5, 0.8333, 0.3421], ["H", 0.6667, 0.6667, 0.3421], ["H", 0.6667, 0.1667, 0.3421], ["H", 0.8333, 0.5, 0.3421], ["H", 0.0, 0.8333, 0.3421], ["H", 1.0, 0.3333, 0.3421], ["Ga", 0.9986, 0.5046, 0.0021], ["Ga", 0.1689, 0.8384, 0.002], ["Ga", 0.9923, 0.9922, 0.9979], ["Ga", 0.1651, 0.3299, 0.9983], ["Ga", 0.3269, 0.6605, 0.9993], ["Ga", 0.3326, 0.1661, 0.0036], ["Ga", 0.498, 0.4989, 0.9994], ["Ga", 0.6553, 0.826, 0.9989], ["Ga", 0.5039, 0.0005, 0.0009], ["Ga", 0.6618, 0.3301, 0.0004], ["Ga", 0.8267, 0.6626, 0.001], ["Ga", 0.8331, 0.1728, 0.9983], ["N", 0.1649, 0.6696, 0.0142], ["N", 0.3383, 0.0025, 0.0151], ["N", 0.1602, 0.1599, 0.0129], ["N", 0.3301, 0.496, 0.0131], ["N", 0.4915, 0.828, 0.0139], ["N", 0.4981, 0.333, 0.0154], ["N", 0.6626, 0.6648, 0.0141], ["N", 0.827, 0.9988, 0.011], ["N", 0.669, 0.1686, 0.0142], ["N", 0.8298, 0.4961, 0.0141], ["N", 0.9962, 0.83, 0.0137], ["N", 0.0029, 0.3383, 0.0134], ["Ga", 0.1671, 0.6672, 0.0557], ["Ga", 0.3349, 0.0004, 0.0562], ["Ga", 0.1649, 0.1657, 0.0551], ["Ga", 0.3329, 0.4992, 0.0548], ["Ga", 0.4986, 0.8322, 0.0553], ["Ga", 0.5005, 0.3341, 0.0561], ["Ga", 0.6656, 0.6662, 0.0554], ["Ga", 0.832, 0.9998, 0.0541], ["Ga", 0.6675, 0.1674, 0.0554], ["Ga", 0.8326, 0.4991, 0.0557], ["Ga", 0.9992, 0.8331, 0.0553], ["Ga", 0.0007, 0.3339, 0.0551], ["N", 0.0, 0.5, 0.0692], ["N", 0.1667, 0.8333, 0.0692], ["N", 0.0, 0.0, 0.0692], ["N", 0.1667, 0.3333, 0.0692], ["N", 0.3333, 0.6667, 0.0692], ["N", 0.3333, 0.1667, 0.0692], ["N", 0.5, 0.5, 0.0692], ["N", 0.6667, 0.8333, 0.0692], ["N", 0.5, 0.0, 0.0692], ["N", 0.6667, 0.3333, 0.0692], ["N", 0.8333, 0.6667, 0.0692], ["N", 0.8333, 0.1667, 0.0692], ["Ga", 0.0, 0.5, 0.111], ["Ga", 0.1667, 0.8333, 0.111], ["Ga", 0.0, 0.0, 0.111], ["Ga", 0.1667, 0.3333, 0.111], ["Ga", 0.3333, 0.6667, 0.111], ["Ga", 0.3333, 0.1667, 0.111], ["Ga", 0.5, 0.5, 0.111], ["Ga", 0.6667, 0.8333, 0.111], ["Ga", 0.5, 0.0, 0.111], ["Ga", 0.6667, 0.3333, 0.111], ["Ga", 0.8333, 0.6667, 0.111], ["Ga", 0.8333, 0.1667, 0.111], ["N", 0.1667, 0.6667, 0.1247], ["N", 0.3333, 1.0, 0.1247], ["N", 0.1667, 0.1667, 0.1247], ["N", 0.3333, 0.5, 0.1247], ["N", 0.5, 0.8333, 0.1247], ["N", 0.5, 0.3333, 0.1247], ["N", 0.6667, 0.6667, 0.1247], ["N", 0.8333, 1.0, 0.1247], ["N", 0.6667, 0.1667, 0.1247], ["N", 0.8333, 0.5, 0.1247], ["N", 0.0, 0.8333, 0.1247], ["N", 1.0, 0.3333, 0.1247], ["Ga", 0.1667, 0.6667, 0.1665], ["Ga", 0.3333, 1.0, 0.1665], ["Ga", 0.1667, 0.1667, 0.1665], ["Ga", 0.3333, 0.5, 0.1665], ["Ga", 0.5, 0.8333, 0.1665], ["Ga", 0.5, 0.3333, 0.1665], ["Ga", 0.6667, 0.6667, 0.1665], ["Ga", 0.8333, 1.0, 0.1665], ["Ga", 0.6667, 0.1667, 0.1665], ["Ga", 0.8333, 0.5, 0.1665], ["Ga", 0.0, 0.8333, 0.1665], ["Ga", 1.0, 0.3333, 0.1665], ["N", 0.0, 0.5, 0.1802], ["N", 0.1667, 0.8333, 0.1802], ["N", 0.0, 0.0, 0.1802], ["N", 0.1667, 0.3333, 0.1802], ["N", 0.3333, 0.6667, 0.1802], ["N", 0.3333, 0.1667, 0.1802], ["N", 0.5, 0.5, 0.1802], ["N", 0.6667, 0.8333, 0.1802], ["N", 0.5, 0.0, 0.1802], ["N", 0.6667, 0.3333, 0.1802], ["N", 0.8333, 0.6667, 0.1802], ["N", 0.8333, 0.1667, 0.1802], ["Ga", 0.0, 0.5, 0.222], ["Ga", 0.1667, 0.8333, 0.222], ["Ga", 0.0, 0.0, 0.222], ["Ga", 0.1667, 0.3333, 0.222], ["Ga", 0.3333, 0.6667, 0.222], ["Ga", 0.3333, 0.1667, 0.222], ["Ga", 0.5, 0.5, 0.222], ["Ga", 0.6667, 0.8333, 0.222], ["Ga", 0.5, 0.0, 0.222], ["Ga", 0.6667, 0.3333, 0.222], ["Ga", 0.8333, 0.6667, 0.222], ["Ga", 0.8333, 0.1667, 0.222], ["N", 0.1667, 0.6667, 0.2357], ["N", 0.3333, 1.0, 0.2357], ["N", 0.1667, 0.1667, 0.2357], ["N", 0.3333, 0.5, 0.2357], ["N", 0.5, 0.8333, 0.2357], ["N", 0.5, 0.3333, 0.2357], ["N", 0.6667, 0.6667, 0.2357], ["N", 0.8333, 1.0, 0.2357], ["N", 0.6667, 0.1667, 0.2357], ["N", 0.8333, 0.5, 0.2357], ["N", 0.0, 0.8333, 0.2357], ["N", 1.0, 0.3333, 0.2357], ["H", 0.3333, 1.0, 0.2575], ["H", 0.1667, 0.1667, 0.2575], ["H", 0.3333, 0.5, 0.2575], ["H", 0.5, 0.8333, 0.2575], ["H", 0.6667, 0.6667, 0.2575], ["H", 0.6667, 0.1667, 0.2575], ["H", 0.8333, 0.5, 0.2575], ["H", 0.0, 0.8333, 0.2575], ["H", 1.0, 0.3333, 0.2575], ["O", 0.6023, 0.1686, 0.824], ["O", 0.9561, 0.9416, 0.9599], ["O", 0.5497, 0.7128, 0.7113], ["O", 0.1596, 0.6852, 0.6817], ["Si", 0.6025, 0.3011, 0.837], ["O", 0.2631, 0.2277, 0.8805], ["Si", 0.0509, 0.2652, 0.7097], ["Si", 0.914, 0.6379, 0.7827], ["O", 0.2336, 0.0728, 0.8332], ["O", 0.4634, 0.439, 0.9624], ["O", 0.6229, 0.6957, 0.9093], ["O", 0.7152, 0.3524, 0.6362], ["O", 0.8121, 0.4966, 0.9132], ["O", 0.1707, 0.0687, 0.7637], ["Si", 0.8589, 0.0339, 0.842], ["O", 0.0546, 0.4264, 0.925], ["Si", 0.9952, 0.155, 0.6505], ["Si", 0.1698, 0.6209, 0.8036], ["O", 0.5212, 0.0743, 0.64], ["O", 0.85, 0.8238, 0.6862], ["O", 0.2018, 0.8813, 0.9641], ["O", 0.3131, 0.0266, 0.7227], ["O", 0.6226, 0.6751, 0.8346], ["Si", 0.178, 0.1573, 0.851], ["Si", 0.2755, 0.013, 0.9434], ["O", 0.538, 0.3655, 0.8126], ["O", 0.7066, 0.9799, 0.8224], ["Si", 0.4908, 0.3206, 0.9502], ["Pr", 0.7322, 0.629, 0.8784], ["Si", 0.184, 0.2213, 0.7642], ["O", 0.7834, 0.4957, 0.7172], ["O", 0.808, 0.6557, 0.8045], ["O", 0.1351, 0.287, 0.6378], ["Si", 0.6213, 0.2221, 0.6574], ["O", 0.0037, 0.1477, 0.6848], ["O", 0.8678, 0.2368, 0.9611], ["Si", 0.4031, 0.3087, 0.6592], ["O", 0.4809, 0.3087, 0.9161], ["O", 0.0466, 0.6588, 0.8017], ["Pr", 0.3498, 0.5575, 0.6799], ["Si", 0.43, 0.306, 0.8839], ["O", 0.7303, 0.9537, 0.9296], ["O", 0.1994, 0.6996, 0.9158], ["O", 0.2886, 0.64, 0.6375], ["O", 0.2512, 0.5967, 0.9633], ["O", 0.2894, 0.7129, 0.8259], ["O", 0.5549, 0.0095, 0.9637], ["O", 0.1111, 0.4176, 0.6953], ["Pr", 0.3796, 0.9785, 0.8326], ["O", 0.432, 0.1613, 0.7732], ["O", 0.6252, 0.3166, 0.9619], ["O", 0.3372, 0.349, 0.6852], ["O", 0.9734, 0.996, 0.6397], ["Si", 0.0697, 0.2954, 0.8149], ["O", 0.6523, 0.1306, 0.9101], ["Pr", 0.8161, 0.314, 0.8895], ["O", 0.5012, 0.8815, 0.7856], ["Si", 0.3618, 0.8117, 0.7655], ["Si", 0.3404, 0.7585, 0.8958], ["O", 0.4811, 0.8394, 0.9196], ["O", 0.8642, 0.7145, 0.6375], ["O", 0.0036, 0.577, 0.9578], ["Si", 0.531, 0.8502, 0.71], ["O", 0.0162, 0.0847, 0.8581], ["O", 0.6686, 0.9968, 0.7186], ["O", 0.4073, 0.8228, 0.733], ["Si", 0.752, 0.1367, 0.7379], ["O", 0.3411, 0.3393, 0.775], ["O", 0.7876, 0.6152, 0.9635], ["O", 0.9075, 0.2405, 0.7254], ["O", 0.2499, 0.6495, 0.7725], ["O", 0.9512, 0.1807, 0.9126], ["O", 0.6876, 0.2398, 0.7421], ["O", 0.4868, 0.225, 0.8635], ["O", 0.9663, 0.7495, 0.9233], ["O", 0.1112, 0.4573, 0.8119], ["O", 0.4729, 0.4561, 0.64], ["O", 0.5952, 0.4187, 0.7566], ["O", 0.0688, 0.2251, 0.7846], ["Si", 0.6687, 0.9425, 0.7898], ["O", 0.3617, 0.878, 0.8747], ["Si", 0.7484, 0.7593, 0.8123], ["O", 0.4993, 0.463, 0.8718], ["O", 0.3945, 0.0174, 0.9237], ["Si", 0.4773, 0.3211, 0.7805], ["Pr", 0.7602, 0.7038, 0.7262], ["O", 0.5084, 0.2572, 0.6731], ["Si", 0.8422, 0.0192, 0.9039], ["O", 0.2029, 0.3055, 0.8332], ["Pr", 0.9111, 0.4426, 0.6832], ["Si", 0.8831, 0.6011, 0.9401], ["Si", 0.1647, 0.673, 0.6479], ["Si", 0.9989, 0.9077, 0.9296], ["O", 0.3512, 0.1636, 0.9621], ["O", 0.2834, 0.9002, 0.773], ["O", 0.3441, 0.6256, 0.8841], ["O", 0.1541, 0.2573, 0.7326], ["Si", 0.1399, 0.5817, 0.9402], ["O", 0.8629, 0.1623, 0.6381], ["O", 0.9109, 0.92, 0.9029], ["O", 0.1979, 0.825, 0.6355], ["O", 0.4619, 0.8524, 0.6802], ["O", 0.127, 0.2789, 0.9603], ["O", 0.5759, 0.7477, 0.9642], ["Si", 0.2968, 0.0376, 0.756], ["Pr", 0.3297, 0.96, 0.6784], ["Si", 0.6026, 0.7916, 0.9315], ["O", 0.1612, 0.016, 0.9227], ["O", 0.6976, 0.8248, 0.6399], ["Si", 0.0036, 0.2753, 0.942], ["O", 0.3103, 0.1694, 0.6392], ["O", 0.7769, 0.0185, 0.873], ["Si", 0.5365, 0.0143, 0.9301], ["O", 0.8679, 0.8935, 0.8293], ["O", 0.9354, 0.737, 0.7561], ["O", 0.9223, 0.2044, 0.8305], ["O", 0.8435, 0.4741, 0.7717], ["O", 0.7396, 0.4204, 0.8539], ["Pr", 0.3838, 0.5578, 0.8434], ["O", 0.7006, 0.8112, 0.7827], ["Si", 0.729, 0.4017, 0.7463], ["O", 0.0177, 0.5399, 0.6369], ["O", 0.7226, 0.2252, 0.6817], ["O", 0.7589, 0.0726, 0.7687], ["Si", 0.8376, 0.8313, 0.6525]]}, "definitions": "The barrier for holes is the channel's valence edge less the insulator's, and that for electrons is the insulator's conduction edge less the channel's. By our own rule, the glass's valence edge passes over one filled level for every 20 anions, which in oxides usually puts it 0.2 to 0.7 eV under the highest, and with nitrogen can put it further. Its conduction edge passes over up to as many empty levels that are spread over fewer than ten atoms.", "run_times": ["r²SCAN and HSE06 on the channel's crystal in our DFT code (4 atoms): 11 s on 16 vCPUs (Intel Xeon).", "melt, quench and vibrations of the glass with PET-MAD, 6 runs (116 atoms): 1,604 to 2,336 s each on 4 vCPUs (AMD EPYC).", "r²SCAN relaxation of the glass in our DFT code, 6 runs (116 atoms): 221 to 1,203 s each on 16 vCPUs (Intel Xeon).", "levels of the glass in our DFT code, once with HSE06 and twice with dielectric-dependent PBE0, 6 runs (116 atoms): 194 to 666 s each on 16 vCPUs (AMD EPYC, Intel Xeon).", "melt and quench of the insulator on the channel with PET-MAD, 10 runs (293 atoms): 952 to 1,759 s each on 16 vCPUs (AMD EPYC, Intel Xeon).", "r²SCAN relaxation of the stack in our DFT code, 10 runs (383 atoms): 483 to 1,745 s each on 16 vCPUs (Intel Xeon)."]}